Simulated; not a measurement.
{"formula": "Ru2CrGe", "space_group": "P4/mmm", "property": "Mössbauer parameters", "of": {"nucleus": "99Ru"}, "method": {"name": "r²SCAN", "program": "dft", "known_error": "In our tests its isomer shifts missed 11 measured ones by 0.06 mm/s on average, of a range of 1.9."}, "notes": ["The parameters are for atoms at rest. Velocities are for the γ ray of 89.4 keV. The coupling is eQVzz, for the excited level's tabulated quadrupole moment Q of +231 mb (Stone, IAEA, INDC(NDS)-0833, 2021).", "The hyperfine field rests on the calculated magnetic order, leaves out its orbital and dipolar parts, which can be as large, and isn't given as a value. In our tests on two oxides, with parallel spins, it was 0.9 and 2.9 times the measured one.", "The isomer shift is against Ru metal, from the density at the nucleus by a straight line that is fitted to the measured shifts of 11 sites. Four of those are complex ions, which we calculated in salts of our own choice. We haven't compared this nucleus's calculated couplings with measured ones.", "The gradients are those of the magnetic state, whose order, uneven filling of the orbitals or slight distortion can give a site a gradient or an asymmetry that the structure's symmetry forbids.", "The remaining notes are on the crystal's structure and ground state.", "r²SCAN puts the magnetic metals Cr, Fe and Co too low in energy beside many of their compounds, so one that has been made can seem unstable, most of all where that element is among its competing phases.", "r²SCAN can give a metal moments that are too large, or that the real one lacks, and can choose the wrong order."], "values": {"sites": {"Ru": {"isomer_shift_mm_per_s": -0.4, "quadrupole_coupling_mm_per_s": 0.07, "Vzz_1e21_V_per_m2": 0.94, "asymmetry": 0.22, "Vzz_axis": "along c", "contact_hyperfine_field_T": null}}}, "structure": {"cell": {"a": 4.223, "c": 3.004}, "sites": [["Ru", "2e", 0, 0.5, 0.5], ["Cr", "1a", 0, 0, 0], ["Ge", "1c", 0.5, 0.5, 0]], "relaxed_in": "r²SCAN", "starting_structure": "a calculated one from the Open Quantum Materials Database"}, "ground_state": {"method": "r²SCAN", "program": "dft", "energy_above_hull_meV_per_atom": 105, "magnetic_order": "antiferromagnetic"}, "notes_on_the_results": {"notes": ["At Ru the calculation gives a contact hyperfine field of zero.", "By Löwdin's projections, Ru's d orbitals hold 7.48 electrons, and dxy + dx²−y² − (dxz + dyz)/2 − dz² is −0.01, with z along the axis of Vzz. These counts move charge from anions to cations, so they compare only between sites with like neighbours, and to about 0.03 electron. A positive imbalance makes Vzz more positive, but uneven p orbitals, which aren't counted, often outweigh it.", "The remaining notes are on the crystal's structure and ground state.", "The crystal lies 105 meV per atom above another structure of this formula, one from the Materials Project in space group Fm-3m."]}, "run_times": {"this_property": ["r²SCAN single point with electric field gradients, 2 runs (8 atoms, spin-polarised): 19 s (12×12×12 k-mesh) and 34 s (16×16×16 k-mesh) on 16 vCPUs (Intel Xeon).", "r²SCAN single point (8 atoms, 864 k-points, spin-polarised): 64 s on 4 vCPUs (Intel Xeon).", "Together these used 18 vCPU-minutes."]}}